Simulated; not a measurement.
{"formula": "Cu6SnWS8", "space_group": "F-43m", "property": "point defect", "of": {"defect": "Mg on Cu's site"}, "method": {"name": "r²SCAN supercell at one k-point, searched from several starting structures in PBEsol, corrected for its size, and set against HSE06's band edges", "program": "VASP 6.6.1, with our DFT code for the band edges and the permittivity, and pydefect 0.10.1 for the correction", "known_error": "Twenty donors' levels were 0.15 eV from measured ones on average, but the seven deeper than 0.1 eV were 0.4 off and the worst 1.4; formation energies were 0.5 eV off for Schottky and Frenkel pairs, nearly all in halides, and a like calculation of neutral oxygen vacancies was 0.8 eV off."}, "notes": ["Charges from +1 to −1 were calculated, in a supercell of 64 atoms whose images lie 10.8 Å apart. There, at one mean-value k-point, away from Γ, VASP relaxed nine defect structures with PBEsol, and then, with r²SCAN, the best at each charge that the defect held. A relaxation stops, often at its first step in the second functional, once it is predicted to gain under 4 meV more in the first or 8 meV in the second, and that gain is counted. One that runs out of steps may have up to 50 meV left. The size correction (after Kumagai and Oba) uses a static permittivity of 8.4.", "Only the nearest neighbours are listed, so longer bonds may be left out.", "The remaining notes are on the crystal's structure and ground state.", "r²SCAN puts Cu's and Ag's filled d levels too high, so such a compound's gap is typically 0.6 to 1.1 eV too narrow, and can close."], "caution": "Some of these results are doubtful; see the notes after them.", "values": {"host_band_gap_eV": 1.6, "stable_charges": [1, 0], "further_charges_may_be_stable": true, "transition_levels": [{"charges": "+1/0", "above_valence_band_eV": 1.07, "below_conduction_band_eV": 0.53, "kind": "electron localised at the defect"}], "formation_energy_with_fermi_level_at_valence_band_top_eV": {"+1": 0.21, "0": 1.28}, "formation_energy_with_fermi_level_in_mid_gap_eV": 1.01, "growth_for_these_energies": {"favours_the_defect": "most", "chemical_potentials_from_elements_at_0_K_eV": {"Mg": -2.52, "Cu": 0.0}, "in_equilibrium_with": ["elemental Cu", "solid WS₂ from the Materials Project", "solid Cu₃SnS₄ from Alexandria", "solid MgS from the Materials Project"]}, "unpaired_electrons": {"+1": 0, "0": 1}, "capture_of_a_carrier": {"charge_before": 0, "captures": "hole", "zero_phonon_line_eV": 1.07, "relaxation_energy_eV": 0.13, "mean_phonon_energy_meV": 40, "huang_rhys_factor": 3.2, "classical_barrier_to_nonradiative_capture_eV": 1.76, "emission_peak_if_radiative_eV": 0.94, "emission_width_at_300_K_eV": 0.21}}, "structure": {"cell": {"a": 10.808}, "sites": [["Cu", "24f", 0.2515, 0, 0], ["Sn", "4c", 0.25, 0.25, 0.25], ["W", "4a", 0, 0, 0], ["S", "16e", 0.3803, 0.3803, 0.3803], ["S", "16e", 0.8795, 0.8795, 0.8795]], "relaxed_in": "r²SCAN", "starting_structure": "a calculated one from the Materials Cloud three-dimensional crystals database, as copied in the data set Massive Atomic Diversity"}, "ground_state": {"method": "r²SCAN", "program": "our DFT code", "energy_above_hull_meV_per_atom": 0, "magnetic_order": "none"}, "notes_on_the_results": {"notes": ["Aligned by the mean electrostatic potential, HSE06's valence-band top lies 0.66 eV below r²SCAN's, and its conduction-band bottom 0.14 eV above r²SCAN's, whose gap is 0.80 eV with the supercell's settings. These values leave out spin–orbit coupling, which narrows the ground state's gap by 0.03 eV. Unless it is said below, a deep level stays put while those edges move, so its depth changes by that edge's shift.", "At the level (+1/0) the electron is localised on a single W (one with 4 S neighbours). Its energy is taken from the orbital that it fills, in the distorted cell with that orbital empty, since r²SCAN would spread it out, and moves with the conduction-band bottom from r²SCAN to HSE06. It isn't known whether the defect can turn negative, since no starting structure put a second electron into the first one's distortion.", "At a charge of +1, it has 4 S at 2.35 to 2.53 Å, where Cu had 4 S at 2.31 Å and 1 W at 2.72 Å (of which 1 W is now 3.07 Å away), and lies 0.3 Å off the site. At a charge of 0 the defect has the localised electron. 56% of its orbital is on one W, with 13% in all on two S nearby. The W's 4 bonds to S, of 2.25 Å, lengthen by between 0.00 and 0.06 Å. Farther out, one Mg at 3.07 Å moves most, by 0.10 Å inwards.", "At a charge of 0 the defect can capture a hole from the valence-band top, which frees 1.07 eV. The atoms then move, by 1.1 amu^½ Å in mass-weighted distance, and give 0.13 eV to phonons, so the emission peaks at 0.94 eV. Of that relaxation, 0.03 eV is the correction for the cell's size, mostly for the ions' polarisation beyond it. The motion and its forces are only those within the cell. By the forces that set off that motion, the phonons' mean energy is 40 meV, and so the Huang–Rhys factor is 3.2. That makes the band 0.17 eV wide at half its height in the cold, and 0.21 eV at 300 K. The two states' parabolas cross 1.8 eV up, which is the classical barrier to capture without light. Any error in HSE06's gap passes into these energies. Stiff modes rule the phonons' mean energy, so the Huang–Rhys factor is a lower bound. In our tests in GaN, this method's emission peaks were 0.15 to 0.9 eV too low.", "At a charge of −1 the extra electrons spread widely from each of the search's usual starting structures that settled in PBEsol, whose conduction band lies too low. So four distorted starting structures were relaxed again at a k-point where that band lies 0.30 eV higher. None gave a settled structure with those electrons localised in the gap. A DX centre isn't ruled out.", "The remaining notes are on the crystal's structure and ground state.", "Learned potentials relaxed some other structures of this formula and put them higher, and DFT didn't calculate them, so one may still be lower."]}, "run_times": {"this_property": ["Our DFT code, r²SCAN single point (16 atoms, 3×3×3 k-mesh): 11 s on 4 vCPUs (AMD EPYC).", "Our DFT code, HSE06 single point (16 atoms, 4×4×4 k-mesh): 38 s on 16 vCPUs (AMD EPYC).", "Our DFT code, r²SCAN single point with band energies (16 atoms, 4×4×4 k-mesh, bands at 4 k-points): 13 s on 4 vCPUs (AMD EPYC).", "Our DFT code, r²SCAN DFPT Γ-point phonons, permittivity and Born charges with their ground state (16 atoms, 5×5×5 k-mesh, further k-points of its own for the field's response): 98 s on 16 vCPUs (AMD EPYC).", "pydefect, finite-size charge corrections, 14 runs: 2 to 4 s each on 4 vCPUs (AMD EPYC), summing to 34 s.", "Its runs, timed or not, include those on the perfect crystal, and any on an element, but not those behind its hull of competing phases."]}}